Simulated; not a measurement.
{"formula": "NaPb2MnF11", "space_group": "C2/m", "property": "altermagnetism and spin splitting", "method": {"name": "r²SCAN+U (U = 1.7 eV on Mn)", "program": "dft", "known_error": "Its classing of a given order agreed with a second analysis for all 137 antiferromagnets in our tests, so it is as sure as the calculated order and structure."}, "notes": ["In the calculated order, spins are opposed in all of the Mn–Mn pairs at 5.78 Å and in none at 6.84 Å. The real crystal's pattern can be another.", "The values leave out spin–orbit coupling.", "The remaining notes are on the crystal's structure and ground state.", "In our tests on five chlorides and bromides, the gap in r²SCAN with a U was up to 1.5 eV too narrow. We have tested no fluoride, whose gap may be several eV too narrow.", "r²SCAN+U can choose the wrong magnetic order, or give one to a crystal that really has none."], "caution": "The crystal's structure or ground state is in some doubt; see the notes after the results.", "structure": {"cell": {"a": 9.324, "b": 6.843, "c": 8.013, "beta": 116.55}, "sites": [["Na", "2a", 0, 0, 0], ["Pb", "4i", 0.4958, 0, 0.7665], ["Mn", "2c", 0, 0, 0.5], ["F", "2d", 0, 0.5, 0.5], ["F", "4g", 0, 0.3233, 0], ["F", "4i", 0.2477, 0, 0.6488], ["F", "4i", 0.2622, 0, 0.1045], ["F", "8j", 0.0154, 0.1988, 0.31]], "relaxed_in": "r²SCAN+U (U = 1.7 eV on Mn)", "starting_structure": "a calculated one from the Open Quantum Materials Database"}, "values": {"is_altermagnet": false, "largest_spin_moment_within_a_sphere_μB": 4.14}, "ground_state": {"method": "r²SCAN+U", "program": "dft", "energy_above_hull_meV_per_atom": 82, "magnetic_order": "antiferromagnetic"}, "notes_on_the_results": {"notes": ["It isn't an altermagnet, since a translation takes one spin's atoms to the other's, which makes the two spins' bands the same at every k-point. None of the orders that were searched is one.", "The remaining notes are on the crystal's structure and ground state.", "The crystal's relaxation moved far from the starting structure."]}}